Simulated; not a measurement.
{"material": "amorphous Ta₇₄Bi₁₄Ti₁₂ oxide", "nominal_atomic_percent": {"Bi": 4.24, "O": 69.7, "Ta": 22.42, "Ti": 3.64}, "how_its_cells_were_made": "The learned potential PET-MAD-S 1.6 cooled 6 melts of about 99 atoms (starting temperature 4000 to 4400 K) at 88 to 98 K/ps, with its pressure corrected to DFT's, to 45% of their starting temperature, and then to 300 K in a few ps. VASP, in r²SCAN+rVV10 without spin, then relaxed each glass's atoms and volume at 0 K. Springs kept the hot anions from pairing. So fast a quench leaves more disorder than a real glass has, and the composition may really crystallise or unmix.", "cell": "Number 4 of 6. One cell's values scatter about the glass's.", "atoms_in_the_cell": {"Bi": 4, "O": 69, "Ta": 22, "Ti": 4}, "structure": {"method": "A learned potential's quench, last relaxed in r²SCAN+rVV10 by our DFT code.", "cubic_cell_side_angstrom": 11.321, "positions_angstrom": {"Bi": [[2.73, 2.23, 5.25], [9.37, 9.15, 6.73], [5.31, 0.68, 3.27], [2.23, 4.98, 0.58]], "O": [[3.56, 2.99, 11.26], [10.77, 7.78, 6.02], [10.11, 8.24, 8.63], [0.52, 6.06, 1.29], [4.55, 8.8, 9.81], [0.89, 3.62, 10.79], [6.63, 2.04, 4.34], [10.32, 10.94, 1.41], [5.3, 9.43, 1.48], [7.09, 0.81, 7.01], [1.86, 9.14, 5.38], [8.1, 0.47, 2.56], [10.3, 8.4, 2.4], [6.64, 3.77, 7.55], [8.43, 6.47, 1.22], [1.31, 1.11, 0.62], [10.91, 10.67, 7.19], [9.03, 5.14, 7.07], [7.84, 7.39, 6.44], [9.18, 0.26, 4.71], [2.16, 10.88, 8.4], [7.02, 8.57, 10.4], [9.52, 4.84, 10.48], [9.01, 3.02, 5.57], [2.51, 6.42, 6.88], [11.15, 4.17, 8.33], [2.53, 2.07, 7.71], [1.02, 7.15, 3.75], [1.37, 9.92, 2.06], [3.8, 0.61, 1.37], [6.34, 9.55, 5.79], [0.06, 2.16, 6.52], [0.12, 10.37, 9.91], [6.16, 1.77, 1.36], [0.49, 1.72, 9.19], [8.98, 2.75, 2.56], [2.77, 7.85, 1.61], [3.84, 6.41, 9.67], [4.34, 7.8, 5.33], [9.66, 2.13, 11.21], [3.42, 1.03, 9.96], [9.01, 2.58, 8.62], [2.64, 4.31, 9.0], [7.52, 3.66, 0.49], [0.37, 8.55, 0.14], [1.56, 1.15, 3.48], [6.16, 5.7, 5.74], [0.91, 6.53, 9.78], [9.46, 6.3, 3.9], [3.39, 10.25, 3.39], [4.11, 9.63, 7.32], [3.9, 2.22, 3.34], [8.03, 9.27, 1.74], [1.96, 8.37, 8.38], [5.33, 11.02, 10.83], [6.23, 2.18, 9.9], [5.79, 7.12, 7.85], [6.74, 7.36, 3.53], [8.67, 9.01, 4.21], [0.16, 4.85, 5.49], [7.34, 5.88, 9.31], [4.49, 0.76, 5.56], [11.16, 10.33, 4.01], [5.16, 0.14, 8.44], [7.86, 0.13, 0.01], [1.84, 0.34, 5.78], [5.97, 6.13, 0.0], [2.64, 10.09, 11.11], [1.92, 3.62, 2.13]], "Ta": [[0.79, 7.74, 1.93], [6.85, 9.89, 0.34], [5.57, 7.21, 9.72], [4.88, 1.56, 11.25], [5.5, 10.99, 6.66], [3.42, 9.64, 1.56], [10.44, 3.81, 6.62], [7.23, 2.21, 8.3], [0.38, 8.42, 9.5], [7.28, 5.69, 7.33], [8.54, 7.53, 2.81], [8.43, 1.91, 4.19], [10.49, 3.37, 9.96], [2.93, 8.26, 6.53], [6.22, 7.56, 5.32], [0.84, 0.61, 7.49], [2.25, 2.54, 9.5], [3.74, 10.45, 9.33], [7.73, 5.37, 11.2], [8.19, 1.83, 1.03], [0.56, 10.73, 0.39], [9.45, 10.39, 3.12]], "Ti": [[11.04, 6.53, 4.83], [2.34, 6.1, 8.71], [1.59, 10.61, 4.14], [2.38, 1.9, 2.02]]}}, "density": {"method": "The volume that VASP's r²SCAN+rVV10 gave after the learned potential's quench.", "known_error": "It was 4% from the measured density (root mean square) in 45 oxide glasses and dense films.", "g_per_cm3": 6.99}, "thermal_conductivity": {"method": "Calculated by the harmonic theory of Allen and Feldman, in r²SCAN+rVV10 without spin, by our plane-wave PAW DFT code. That relaxed the cell's atoms again at its volume, to 0.003 eV/Å, and found its force constants by perturbation theory, at 500 eV and Γ. They were interpolated to 4×4×4 wavevectors, with the long-ranged forces of the Born charges. A mode's diffusivity sums its couplings to the others by the heat flux, and we gave that sum's delta function a Gaussian's standard deviation of 1.1 meV, which is four spacings of the lower half of the modes. The modes have Bose–Einstein statistics, and the structure is frozen at every temperature. Anharmonicity, the long free paths of sound waves, any electrons' heat and a film's interfaces are left out.", "known_error": "It usually reads low, and it failed its check on films. For about 55 bulk oxide glasses at room temperature, it gave a median 0.8 of the measured value, and 0.65 to 1.1 for eight in ten. About a quarter of those were measured as diffusivities, which we multiplied by our own heat capacities. For 19 oxide and nitride films the median was 0.8 too, but that range was 0.5 to 1.6, and it predicted the changes between one laboratory's films no better than assuming none. In–Zn and In–Ga–Zn oxides read 0.45 to 0.75, and no oxide of Hf or Zr could be checked. Other temperatures are nearly unchecked, and the cold values can be much lower still, as Si₃N₄'s was at 100 K.", "cautions": ["Some of these results are doubtful; see the notes after them."], "at_300_k_w_per_m_k": 0.591, "along_x_y_and_z_at_300_k_w_per_m_k": [0.563, 0.608, 0.603], "by_temperature_w_per_m_k": {"100 K": 0.309, "150 K": 0.414, "200 K": 0.491, "250 K": 0.549, "300 K": 0.591, "400 K": 0.648, "500 K": 0.681, "600 K": 0.702}, "notes_on_the_results": {"cautions": ["In this cell, some interpolated modes away from Γ are imaginary, and are left out."]}}, "dielectric_response": {"method": "Perturbation theory in r²SCAN+rVV10 by our DFT code, on a shifted 2×2×2 mesh, with the ions' part from the harmonic modes at Γ. One soft mode can dominate that part in a cell.", "known_error": "These weren't themselves checked against measurements. In 356 oxide cells both constants were a median 2% above those of a method in VASP, whose static constant erred by about 25% against measured oxides. That one was 1.6 to 1.8 times too high for five of nine films with much La or Zr, and only 0.4 to 0.6 of the four highest measured constants, those of Nb₂O₅, SrTa₂O₆, LaLuO₃ and a bismuth borate.", "electronic_dielectric_constant": 4.25, "static_dielectric_constant": 23.4, "mean_born_charges_e": {"Bi": 4.44, "O": -2.47, "Ta": 6.05, "Ti": 4.83}}, "run_times": ["r²SCAN+rVV10 relaxation, perturbation theory with a field and Allen–Feldman sums in our DFT code (99 atoms): 722 s on 16 vCPUs (AMD EPYC)."]}